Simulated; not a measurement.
{"formula": "N2O3", "space_group": "P2_12_12_1", "property": "electric field gradients and quadrupole couplings", "method": {"name": "r²SCAN+rVV10", "program": "dft", "known_error": "In our tests on 74 crystals, 83 quadrupole couplings of various elements lay typically 10% from the measured ones, and within 25% four times in five, though small ones can be far off."}, "notes": ["The gradients are for atoms at rest. Vzz is the tensor's principal value of largest size. A coupling is the size of eQVzz/h, for the isotope's tabulated quadrupole moment Q (Stone, IAEA, INDC(NDS)-0833, 2021). A site's number counts its element's sites in the structure's order."], "caution": "Some of these results are doubtful; see the notes after them.", "structure": {"cell": {"a": 5.013, "b": 6.192, "c": 8.493}, "sites": [["N", "4a", 0.0824, 0.006, 0.3464], ["N", "4a", 0.0828, 0.8505, 0.877], ["O", "4a", 0.0236, 0.4066, 0.5022], ["O", "4a", 0.0051, 0.72, 0.7819], ["O", "4a", 0.0646, 0.891, 0.4482]], "relaxed_in": "r²SCAN+rVV10", "starting_structure": "a calculated one from the Materials Project"}, "values": {"sites": {"N1": {"Vzz_1e21_V_per_m2": -9.78, "asymmetry": 0.96, "Vzz_axis": "at 21° to its shortest bond (to O)", "isotope": "14N", "quadrupole_coupling_size_MHz": 4.83, "highest_NQR_line_MHz": 4.79}, "N2": {"Vzz_1e21_V_per_m2": -6.89, "asymmetry": 0.3, "Vzz_axis": "at 64° to its shortest bond (to O)", "isotope": "14N", "quadrupole_coupling_size_MHz": 3.4, "highest_NQR_line_MHz": 2.81}, "O1": {"Vzz_1e21_V_per_m2": -17.7, "asymmetry": 0.71, "isotope": "17O", "quadrupole_coupling_size_MHz": 11.0, "highest_NQR_line_MHz": 3.04}, "O2": {"Vzz_1e21_V_per_m2": -19.2, "asymmetry": 0.67, "isotope": "17O", "quadrupole_coupling_size_MHz": 11.9, "highest_NQR_line_MHz": 3.33}, "O3": {"Vzz_1e21_V_per_m2": -14.1, "asymmetry": 0.79, "isotope": "17O", "quadrupole_coupling_size_MHz": 8.7, "highest_NQR_line_MHz": 2.38}}}, "ground_state": {"method": "r²SCAN+rVV10", "program": "dft", "energy_above_hull_meV_per_atom": 168, "magnetic_order": "none"}, "notes_on_the_results": {"notes": ["By Löwdin's projections, N1's p orbital along the axis of Vzz holds 1.20 electrons, and the two across it 0.92 each on average; N2's p orbital along the axis of Vzz holds 1.22 electrons, and the two across it 0.98 each on average. These counts move charge from anions to cations, so they compare only between sites with like neighbours, and to about 0.03 electron. In our tests such counts followed large changes of a gradient, but not always those of about 10%.", "Where the asymmetry is near 1, Vzz's sign and axis say little.", "The remaining notes are on the crystal's structure and ground state.", "Learned potentials relaxed some other structures of this formula and put them higher, and DFT didn't calculate them, so one may still be lower.", "In our tests on crystals of molecules, so narrow a gap in r²SCAN+rVV10 was typically 25 to 40% narrower than HSE06's, which may itself be too narrow."]}, "run_times": {"this_property": ["r²SCAN+rVV10 single point with electric field gradients (20 atoms, 160 k-points): 7 s on 16 vCPUs (AMD EPYC).", "r²SCAN+rVV10 single point (20 atoms, 160 k-points): 14 s on 16 vCPUs (AMD EPYC).", "Together these used 5.6 vCPU-minutes."]}}